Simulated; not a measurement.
{"formula": "AlPSe4", "space_group": "P-42c", "property": "lattice thermal conductivity", "of": {"temperature_K": 300}, "method": {"name": "the phonons' Boltzmann equation with three-phonon, four-phonon and isotope scattering, and wave-like tunnelling between branches, on forces from r²SCAN+rVV10", "program": "The DFT code, phono3py 4.13 and FourPhonon 1.3, with our own scripts for the force constants", "known_error": "In our test of r²SCAN+rVV10 near 300 K on 14 crystals of layers or chains, and none of molecules, it was typically a factor of 1.4 from the measured value, and mostly too high."}, "notes": ["The crystal is taken as perfectly ordered, and any mixing of its elements on one kind of site, as in a solid solution, would usually lower the conductivity, and greatly if their masses differ widely.", "The conductivity is a mean over directions, for the perfect lattice as it is at 0 K, whether or not that survives to this temperature.", "The force constants were fitted to the forces in 118 randomly displaced supercells, with Born charges found by perturbation theory with r²SCAN.", "Across weak bonds the value is the least sure: in three layered crystals, other random supercells moved it by 11 to 24%, and the ratio of the best direction to the worst by up to 37%.", "The strongest bonds set the cubic forces' share, which says little of a loosely held atom.", "The carriers' medians are weighted by the heat that each mode carries, and that of the free path needn't be the product of the other two. These medians follow whichever modes still carry the heat, so more scattering can raise them.", "The carriers' speed along a direction is only its part that way, and the figures that name no direction are of the mean.", "Branches are counted from the lowest at each wavevector.", "The phonons' mesh has 847 wavevectors, and a listed mode's share of the heat is that of all its equivalent wavevectors together. The modes nearest Γ also stand for the longer waves that the mesh misses, so their shares, and those of the lowest frequencies, depend on the mesh. The four-phonon rates are sampled at random, so the lifetime and share of a mode that is scattered mostly that way can be far off.", "Tunnelling between branches is in the conductivity, and is left out of the shares of the heat and of the medians.", "Wavevectors q are in the reciprocal axes of the conventional cell.", "The remaining notes are on the crystal's structure and ground state.", "The gap in r²SCAN+rVV10 is typically 20 to 30% too narrow, by our tests."], "values": {"conductivity_W_per_m_K": 1.9, "conductivity_by_axis_W_per_m_K": {"a": 2.5, "b": 2.5, "c": 0.57}, "isotopically_pure_conductivity_W_per_m_K": 1.9, "conductivity_in_100_nm_grains_W_per_m_K": 1.6, "conductivity_by_axis_within_one_100_nm_grain_W_per_m_K": {"a": 2.2, "b": 2.2, "c": 0.45}, "frequency_below_which_heat_is_carried_in_100_nm_grains_cm-1": {"50%": 100, "90%": 381}, "percent_of_heat_by_the_lowest_three_branches_in_100_nm_grains": 30, "lattice_thermal_diffusivity_mm2_per_s": 1.4, "isochoric_heat_capacity_MJ_per_m3_K": 1.35, "heat_carriers": {"median_free_path_nm": 9.0, "median_speed_km_per_s": 2.2, "median_lifetime_ps": 3.6, "percent_of_heat_capacity_that_carries_half_the_heat": 4.6}, "heat_carriers_along_the_best_direction": {"median_speed_km_per_s": 2.0, "median_lifetime_ps": 3.5, "percent_of_heat_capacity_that_carries_half_the_heat": 2.3}, "heat_carriers_along_the_worst_direction": {"median_speed_km_per_s": 1.3, "median_lifetime_ps": 15, "percent_of_heat_capacity_that_carries_half_the_heat": 0.31}, "frequency_below_which_heat_is_carried_cm-1": {"50%": 98, "90%": 235}, "percent_of_heat_by_frequency_cm-1": {"0 to 50": 41, "50 to 100": 13, "100 to 150": 15, "150 to 200": 19, "200 to 250": 3, "250 to 300": 0, "300 to 350": 0, "350 to 400": 4, "400 to 450": 4, "over 450": 2}, "percent_of_heat_by_branch": {"1": 12, "2": 14, "3": 13, "4": 2, "5": 1, "6": 1, "7 to 36": 58}, "modes_that_carry_the_most_heat": [{"branch": 3, "at": "q = (1/11, 0, 0)", "equivalent_wavevectors": 4, "frequency_cm-1": 19, "speed_km_per_s": 3.5, "lifetime_ps": 55, "percent_of_heat": 4.2}, {"branch": 3, "at": "q = (1/11, 0, 1/7)", "equivalent_wavevectors": 8, "frequency_cm-1": 23, "speed_km_per_s": 3.1, "lifetime_ps": 18, "percent_of_heat": 2.0}, {"branch": 2, "at": "q = (2/11, 1/11, 0)", "equivalent_wavevectors": 8, "frequency_cm-1": 20, "speed_km_per_s": 3.0, "lifetime_ps": 26, "percent_of_heat": 2.0}, {"branch": 3, "at": "q = (1/11, 1/11, 0)", "equivalent_wavevectors": 4, "frequency_cm-1": 20, "speed_km_per_s": 2.7, "lifetime_ps": 39, "percent_of_heat": 1.5}, {"branch": 2, "at": "q = (2/11, 1/11, 1/7)", "equivalent_wavevectors": 16, "frequency_cm-1": 24, "speed_km_per_s": 2.5, "lifetime_ps": 14, "percent_of_heat": 1.4}, {"branch": 2, "at": "q = (1/11, 1/11, 1/7)", "equivalent_wavevectors": 8, "frequency_cm-1": 21, "speed_km_per_s": 2.2, "lifetime_ps": 24, "percent_of_heat": 1.2}, {"branch": 2, "at": "q = (1/11, 1/11, 0)", "equivalent_wavevectors": 4, "frequency_cm-1": 18, "speed_km_per_s": 2.3, "lifetime_ps": 37, "percent_of_heat": 1.1}, {"branch": 3, "at": "q = (1/11, 1/11, 1/7)", "equivalent_wavevectors": 8, "frequency_cm-1": 25, "speed_km_per_s": 2.6, "lifetime_ps": 15, "percent_of_heat": 1.0}], "heat_capacity_weighted_anharmonic_linewidth_percent_of_frequency": 2.2, "cubic_forces_at_classical_thermal_displacements_percent_of_harmonic": 17, "four_phonon_percent_of_heat_carrying_phonons_scattering": 17, "tunnelling_percent_of_conductivity": 10}, "structure": {"cell": {"a": 6.046, "c": 9.042}, "sites": [["Al", "2a", 0, 0, 0.25], ["P", "2b", 0.5, 0, 0.25], ["Se", "8n", 0.2048, 0.271, 0.6134]], "relaxed_in": "r²SCAN+rVV10", "starting_structure": "a guess, made by putting other elements into another crystal's structure, and relaxing or resizing it with learned potentials"}, "ground_state": {"method": "r²SCAN+rVV10", "program": "dft", "energy_above_hull_meV_per_atom": 0, "magnetic_order": "none"}, "notes_on_the_results": {"notes": ["The conductivity would be 25% higher without four-phonon scattering, and 2% lower in the relaxation-time approximation.", "Our own correction for the longest sound waves, which phono3py's mesh samples poorly, gives 6% of the conductivity.", "The grains' walls are taken to scatter every phonon. The conductivity in grains includes 0.19 W/(m K) of tunnelling, which was calculated again with the walls' scattering added to the modes' widths. The values by axis within one grain include tunnelling.", "Tunnelling isn't calculated again for the mean values without four-phonon scattering and with one isotope of each element, but is held at 0.19 W/(m K).", "By the fitted force constants, the lowest optical mode at Γ is 47 cm⁻¹, with 99% of its kinetic energy on Se; and the lowest mode of the waves that double the cell, at X, is 24 cm⁻¹, moving the atoms mostly perpendicular to c, with 89% of its kinetic energy on Se. Under 40 cm⁻¹ the fit can be off by tens of cm⁻¹, and can hide a weak instability. A mode can be low because its atoms are heavy, so these shares needn't show which atom is held most loosely.", "A separate calculation of its harmonic spectrum, by frozen waves, found no imaginary mode at its own wavevectors."]}, "run_times": {"this_property": ["Drawing of randomly displaced supercells: 1 s on 4 vCPUs (AMD EPYC).", "r²SCAN+rVV10 single point, 122 runs: from 6 s (36 atoms, 2×2×2 k-mesh) to 31 s (60 atoms, 12 k-points) on 16 vCPUs (AMD EPYC), summing to 29 min.", "r²SCAN DFPT permittivity and Born charges with their ground state (12 atoms, 75 k-points, further k-points of its own for the field's response): 15 s on 16 vCPUs (AMD EPYC).", "phono3py and FourPhonon, phonon Boltzmann transport with three-phonon scattering and randomly sampled four-phonon processes, after a fit of force constants to given forces (12 atoms, 847 three-phonon q-points): 3.9 min on 16 vCPUs (AMD EPYC).", "Together these used 8.8 vCPU-hours."]}}